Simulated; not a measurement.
{"formula": "La2MgPt6B", "space_group": "R-3m", "property": "optical response and colour of a metal", "method": {"name": "r²SCAN", "program": "dft", "known_error": "In our tests on 21 metals, its reflectance near 633 nm missed the measured one by 4 percentage points in the median, but by 19 to 28 in copper, TiN and AuAl₂, and in an earlier test by 38 in VN."}, "notes": ["The spectrum is that of independent particles, without local fields or spin–orbit coupling. The free electrons' damping isn't calculated, but taken as 0.1 eV. The transitions between bands are smeared by 0.1 eV, and their lifetimes, which would smooth peaks and dips, are left out.", "A reflectance is a flat surface's at normal incidence, and the colour is that of its mirror reflection in daylight. They and ε are means over polarisations. The film is free-standing and has that mean ε, and the sunlight is AM1.5G. The sphere is far smaller than the wavelength, and a value for a range is a mean over photon energy.", "r²SCAN misplaces the f levels of La, so the transitions from or to them are unreliable.", "The lowest plasmon is taken as the first energy at which ε₁ rises through zero with an ε₂ under 2, or under 5 if that zero is sharp. The strongest peak of energy loss can lie far higher. Over 8 eV ε₁ often grazes zero, so the plasmon can be many eV wide, and another zero could have counted. Its energy hasn't been tested against measurement."], "structure": {"cell": {"a": 5.73, "c": 19.931}, "sites": [["La", "6c", 0, 0, 0.2816], ["Mg", "3a", 0, 0, 0], ["Pt", "18h", 0.1598, 0.8402, 0.1053], ["B", "3b", 0, 0, 0.5]], "relaxed_in": "r²SCAN", "starting_structure": "a calculated one from the Alexandria database"}, "values": {"unscreened_plasma_energy_of_free_electrons_eV": 2.88, "least_unscreened_plasma_energy_over_polarisations_eV": 1.74, "polarisation_of_plasmon_and_onset": "across c", "lowest_plasmon_eV": 12.67, "interband_onset_eV": null, "reflectance_percent": {"450 nm": 50, "550 nm": 53, "633 nm": 50, "650 nm": 50}, "permittivity_at_633_nm": {"ε1": 5.9, "ε2": 21}, "interband_ε2": {"0.5 eV": 25, "0.75 eV": 36, "1 eV": 30, "1.25 eV": 23, "1.5 eV": 21, "2 eV": 21, "3 eV": 14, "5 eV": 8.9}, "colour_CIELAB": {"L*": 77, "a*": -2, "b*": 2, "C*": 3}, "sunlight_absorbed_by_an_opaque_piece_percent": 48, "daylight_through_a_10_nm_film_percent": 23, "width_of_hyperbolic_range_eV": 0.0, "absorption_of_a_small_sphere_in_water_um2_per_um3": {"400 to 700 nm": 14, "700 to 1350 nm": 4.5}, "mean_interband_ε2_from_800_to_2500_nm": 28}, "ground_state": {"method": "r²SCAN", "program": "dft", "energy_above_hull_meV_per_atom": 76, "magnetic_order": "none"}, "notes_on_the_results": {"notes": ["The free electrons' plasma energy is 2.88 eV (3.3 across c and 1.7 along c). The plasmon is given for light polarised across c, where the crystal conducts best. That polarisation's ε₁ first rises through zero at 0.45 eV, but with an ε₂ of 37 that is too damped to count as a plasmon. The lowest zero that is sharp, or has little loss, is the plasmon at 12.67 eV.", "Up to 8 eV, the mean ε₂ of the transitions between bands has a local peak of 37 at 0.8 eV. For light polarised across c, the ε₂ of the transitions between bands is already over 1 at 0.3 eV, the lowest energy that is looked at, so no onset is given. A clear window, in which it stays under 1 just above the plasmon, is looked for only where the plasmon lies under 5 eV.", "At 633 nm, by axis, ε is 3.6 + 25i across c and 10 + 13i along c. Depending on the polarisation, it reflects 55% across c and 41% along c, a contrast of 14 points.", "The absorption of a small sphere of it in water has no strong, clear peak between 0.5 and 5 eV, but rises to 55 μm² per μm³ by 5 eV. The sphere's plasmon needs ε₁ near −3.5 and a small ε₂.", "From 2.13 eV to 2.90 eV, ε₁ is negative for one polarisation and positive for another, and that is the widest of several such stretches. But to count as hyperbolic it has to be larger in size than ε₂ in both, and no such range is 0.05 eV wide. Within that stretch it comes nearest at 2.48 eV, where ε is −3.6 + 16i across c and 15 + 18i along c."]}, "run_times": {"this_property": ["r²SCAN single point with independent-particle optics (10 atoms, 320 k-points, 182 bands, k·p interpolation between the k-points): 91 s on 4 vCPUs (AMD EPYC)."]}}